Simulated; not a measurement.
{"formula": "Hf4GaSiC2", "space_group": "P-6m2", "property": "optical response and colour of a metal", "method": {"name": "r²SCAN", "program": "dft", "known_error": "In our tests on 21 metals, its reflectance near 633 nm missed the measured one by 4 percentage points in the median, but by 19 to 28 in copper, TiN and AuAl₂, and in an earlier test by 38 in VN."}, "notes": ["The spectrum is that of independent particles, without local fields or spin–orbit coupling. The free electrons' damping isn't calculated, but taken as 0.1 eV. The transitions between bands are smeared by 0.1 eV, and their lifetimes, which would smooth peaks and dips, are left out.", "A reflectance is a flat surface's at normal incidence, and the colour is that of its mirror reflection in daylight. They and ε are means over polarisations. The film is free-standing and has that mean ε, and the sunlight is AM1.5G. The sphere is far smaller than the wavelength, and a value for a range is a mean over photon energy.", "The lowest plasmon is taken as the first energy at which ε₁ rises through zero with an ε₂ under 2, or under 5 if that zero is sharp. The strongest peak of energy loss can lie far higher. Over 8 eV ε₁ often grazes zero, so the plasmon can be many eV wide, and another zero could have counted. Its energy hasn't been tested against measurement."], "structure": {"cell": {"a": 3.277, "c": 13.609}, "sites": [["Hf", "2g", 0, 0, 0.3477], ["Hf", "2h", "1/3", "2/3", 0.1632], ["Ga", "1a", 0, 0, 0], ["Si", "1d", "1/3", "2/3", 0.5], ["C", "2i", "2/3", "1/3", 0.2543]], "relaxed_in": "r²SCAN", "starting_structure": "a calculated one from the Open Quantum Materials Database"}, "values": {"unscreened_plasma_energy_of_free_electrons_eV": 4.14, "least_unscreened_plasma_energy_over_polarisations_eV": 3.43, "polarisation_of_plasmon_and_onset": "across c", "lowest_plasmon_eV": 19.49, "interband_onset_eV": null, "reflectance_percent": {"450 nm": 44, "550 nm": 48, "633 nm": 53, "650 nm": 53}, "permittivity_at_633_nm": {"ε1": -1.9, "ε2": 18}, "interband_ε2": {"0.5 eV": 36, "0.75 eV": 29, "1 eV": 26, "1.25 eV": 29, "1.5 eV": 30, "2 eV": 17, "3 eV": 13, "5 eV": 8.2}, "plasmonic_quality_−ε1/ε2_at_633_nm": 0.11, "colour_CIELAB": {"L*": 75, "a*": 2, "b*": 4, "C*": 5}, "sunlight_absorbed_by_an_opaque_piece_percent": 46, "daylight_through_a_10_nm_film_percent": 30, "width_of_hyperbolic_range_eV": 0.0, "absorption_of_a_small_sphere_in_water_um2_per_um3": {"400 to 700 nm": 16, "700 to 1350 nm": 5.1}, "mean_interband_ε2_from_800_to_2500_nm": 29}, "ground_state": {"method": "r²SCAN", "program": "dft", "energy_above_hull_meV_per_atom": 85, "magnetic_order": "none"}, "notes_on_the_results": {"notes": ["The free electrons' plasma energy is 4.14 eV (4.5 across c and 3.4 along c). The plasmon is given for light polarised across c, where the crystal conducts best. That polarisation's ε₁ first rises through zero at 0.85 eV, but with an ε₂ of 32 that is too damped to count as a plasmon. The lowest zero that is sharp, or has little loss, is the plasmon at 19.49 eV.", "Up to 8 eV, the mean ε₂ of the transitions between bands has a local peak of 37 at 0.5 eV. For light polarised across c, the ε₂ of the transitions between bands is already over 1 at 0.3 eV, the lowest energy that is looked at, so no onset is given. A clear window, in which it stays under 1 just above the plasmon, is looked for only where the plasmon lies under 5 eV.", "At 633 nm, by axis, ε is −4.9 + 21i across c and 4.1 + 12i along c. Depending on the polarisation, it reflects 59% across c and 40% along c, a contrast of 19 points.", "The absorption of a small sphere of it in water has no strong, clear peak between 0.5 and 5 eV, but rises to 55 μm² per μm³ by 5 eV. The sphere's plasmon needs ε₁ near −3.5 and a small ε₂.", "From 4.08 eV to 5.63 eV, ε₁ is negative for one polarisation and positive for another, and that is the widest of several such stretches. But to count as hyperbolic it has to be larger in size than ε₂ in both, and no such range is 0.05 eV wide. Within that stretch it comes nearest at 4.44 eV, where ε is −1.6 + 10i across c and 1.9 + 12i along c."]}, "run_times": {"this_property": ["r²SCAN single point with independent-particle optics (8 atoms, 676 k-points, 125 bands, k·p interpolation between the k-points): 94 s on 4 vCPUs (AMD EPYC)."]}}